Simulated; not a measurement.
{"formula": "Ir2PdZn8", "space_group": "Immm", "property": "relaxed structure and formation energy", "method": {"name": "r²SCAN", "program": "dft", "known_error": "On alloys and other crystals with few anions or none in our tests, it missed measured formation enthalpies by 0.05 eV per atom and volumes by 1.5% on average. Its competing phases and elements may have used any of our builds. Put on one zero, their energies agreed within 0.13 meV per atom in nine of ten, but about one magnetic run in fifty ended in another state."}, "notes": ["A learned potential took the relaxation's first steps, and DFT finished it. No distortion of lower symmetry was looked for, except any that an order of spins or orbitals brings, so the crystal may be unstable against one.", "The values with spin–orbit coupling rest on a further run, with no atom moved. All the others leave it out.", "The hull is built from a list of measured and predicted phases of these elements, in the same method. Most of those were relaxed by a learned potential and then loosely by DFT, which in a few left the potential's cell as it was.", "In our tests the cohesive energies of 22 transition metals missed by 0.4 eV per atom on average, and a compound carries its elements' errors in proportion.", "The states at the Fermi level are averaged over about 0.1 eV.", "A label such as Zn1 counts that element's sites, in the structure's order.", "The formation energy is relative to fcc Ir, fcc Pd (ferromagnetic in r²SCAN, unlike the real metal; the moments lower that metal by about 10 meV per Pd atom) and hcp Zn.", "Our list of phases has no other structure of this formula, so none was compared."], "structure": {"cell": {"a": 4.143, "b": 6.894, "c": 11.04}, "sites": [["Ir", "4i", 0, 0, 0.2906], ["Pd", "2a", 0, 0, 0], ["Zn", "4h", 0, 0.1835, 0.5], ["Zn", "4j", 0.5, 0, 0.1443], ["Zn", "8l", 0, 0.2969, 0.1483]], "relaxed_in": "r²SCAN", "before_relaxation": {"source": "a calculated one from the Alexandria database", "space_group": "Immm", "cell": {"a": 4.203, "b": 7.029, "c": 11.107}, "sites": [["Ir", "4i", 0, 0, 0.2893], ["Pd", "2a", 0, 0, 0], ["Zn", "4h", 0, 0.1814, 0.5], ["Zn", "4j", 0.5, 0, 0.143], ["Zn", "8l", 0, 0.2977, 0.1487]]}}, "values": {"formation_energy_eV_per_atom": -0.269, "energy_above_hull_meV_per_atom": 55, "cohesive_energy_eV_per_atom": 3.01, "band_gap_eV": 0.0, "states_at_fermi_level_per_eV_per_atom": 0.28, "unenhanced_sommerfeld_coefficient_mJ_per_K2_per_mol_of_atoms": 0.67, "density_g_per_cm3": 10.68, "volume_Å3_per_atom": 14.33, "magnetic_order": "none", "formation_energy_with_spin_orbit_eV_per_atom": -0.259, "band_gap_with_spin_orbit_eV": 0.0, "states_at_fermi_level_with_spin_orbit_per_eV_per_atom": 0.3, "dimensions_of_bonding": 3, "is_polar": false, "nearest_neighbours_Å": {"Zn–Zn": 2.53, "Ir–Zn": 2.58, "Pd–Zn": 2.61}, "neighbours": {"Ir": "10 Zn at 2.58 to 2.64 Å", "Pd": "12 Zn (4 at 2.61, 4 at 2.62 and 4 at 3.01 Å)", "Zn1": "7 Zn (1 at 2.53, 4 at 2.64 and 2 at 2.70 Å), 2 Ir at 2.64 Å and 2 Pd at 3.01 Å", "Zn2": "2 Pd at 2.61 Å, 2 Ir at 2.63 Å and 8 Zn (2 at 2.68, 2 at 2.70 and 4 at 2.91 Å)", "Zn3": "3 Ir (1 at 2.58 and 2 at 2.59 Å), 1 Pd at 2.62 Å and 8 Zn at 2.64 to 3.12 Å"}, "shortest_distances_of_other_pairs_Å": {"Ir–Pd": 3.21}, "lowest_mixture_of_other_formulas": [{"formula": "Ir4Zn9", "space_group": "I4/mmm", "share_of_atoms": 0.455, "formation_energy_eV_per_atom": -0.305, "structure_is_from": "our own calculations"}, {"formula": "PdZn3", "space_group": "I4/mmm", "share_of_atoms": 0.364, "formation_energy_eV_per_atom": -0.376, "structure_is_from": "the Materials Project"}, {"formula": "Ir3Zn10", "space_group": "Cm", "share_of_atoms": 0.182, "formation_energy_eV_per_atom": -0.266, "structure_is_by_analogy": true}], "energy_above_that_mixture_meV_per_atom": 55}, "notes_on_the_results": {"notes": ["No lower state came from starting with parallel or opposed spins."]}, "run_times": {"relaxation_and_ground_state": ["The learned potential PET-MAD, first guess at the structure, which DFT may not use (11 atoms): 13 s on 4 vCPUs (Intel Xeon).", "r²SCAN single point, 8 runs (11 atoms): from 10 s (288 k-points, light settings) to 32 s (288 k-points, spin-polarised, light settings) on 4 vCPUs (AMD EPYC), summing to 2.6 min.", "r²SCAN single point, 4 runs (22 atoms, spin-polarised, light settings): from 13 s (144 k-points) to 27 s (150 k-points) on 16 vCPUs (AMD EPYC), summing to 80 s.", "r²SCAN relaxation (11 atoms, 288 k-points, 6 steps): 14 s on 16 vCPUs (AMD EPYC).", "r²SCAN single point with band energies (11 atoms, 300 k-points, bands at 233 k-points): 12 s on 16 vCPUs (AMD EPYC).", "r²SCAN single point with density of states (11 atoms, 135 k-points, 1,080-point k-mesh for the density of states): 11 s on 16 vCPUs (AMD EPYC).", "r²SCAN+SOC single point with density of states (11 atoms, 135 k-points, 1,080-point k-mesh for the density of states): 26 s on 16 vCPUs (AMD EPYC).", "Together these used 49 vCPU-minutes."]}}